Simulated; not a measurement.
{"formula": "C4H6ClLiN2", "space_group": "Pca2_1", "property": "second-order optical susceptibility", "method": {"name": "r²SCAN perturbation theory to third order, for the electrons at low frequency with the ions held, on the structure from r²SCAN+rVV10", "program": "The DFT code, with our own scripts for the figures over directions", "known_error": "In our tests on 17 crystals with gaps over 1.5 eV in r²SCAN, a main entry was typically 15% from the one measured with infrared light and at worst 3 times it, in NaNO₂, and small entries were far rougher."}, "notes": ["The response has local fields but no excitons, and keeps r²SCAN's own gap, which is about 5.1 eV on its k-mesh, though a mesh can miss the band edges.", "d is half of χ⁽²⁾, in Voigt's notation with x, y and z along a, b and c. Symmetry, and Kleinman's at low frequency, gives the entries that aren't listed, and all change sign in the inverted crystal.", "A powder's d is Kurtz and Perry's root mean square over orientations, which ignores phase matching. The largest d is a size, without its sign.", "Miller's ratio is the powder's d over the cube of the mean linear susceptibility.", "The remaining notes are on the crystal's structure and ground state.", "The gap in r²SCAN+rVV10 is typically 20 to 30% too narrow, by our tests."], "caution": "Some of these results are doubtful; see the notes after them.", "values": {"powder_d_pm_per_V": 0.52, "largest_d_with_pump_and_harmonic_polarised_alike_pm_per_V": 0.81, "light_polarised_for_that_d": "at θ = 51° from z and φ = 90° from x", "d_pm_per_V": {"d32": 0.65, "d33": 0.28, "d31": 0.27}, "refractive_indices_for_light_polarised": {"along a": 1.502, "along b": 1.586, "along c": 1.442}, "miller_ratio_pm_per_V": 0.247}, "structure": {"cell": {"a": 7.314, "b": 12.558, "c": 7.405}, "sites": [["Li", "4a", 0.0927, 0.2463, 0], ["C", "4a", 0.0432, 0.8801, 0.0411], ["C", "4a", 0.0481, 0.9942, 0.0242], ["C", "4a", 0.0826, 0.5476, 0.0289], ["C", "4a", 0.2288, 0.6219, -0.0008], ["N", "4a", 0.0535, 0.0856, 1.0103], ["N", "4a", 0.1517, 0.6804, 0.4777], ["H", "4a", -0.0303, 0.5884, 0.097], ["H", "4a", 0.0009, 0.8435, 0.9137], ["H", "4a", 0.0552, 0.1436, 0.6446], ["H", "4a", 0.0343, 0.5173, 0.8995], ["H", "4a", 0.1321, 0.4806, 0.1101], ["H", "4a", 0.1786, 0.8507, 0.0776], ["Cl", "4a", 0.22, 0.3035, 0.2688]], "relaxed_in": "r²SCAN+rVV10", "starting_structure": "a measured one from the Crystallography Open Database"}, "ground_state": {"method": "r²SCAN+rVV10", "program": "dft", "energy_above_hull_meV_per_atom": 210, "magnetic_order": "none"}, "notes_on_the_results": {"notes": ["The CN groups and groups that contain hydrogen are held in one orientation here. In a real crystal such groups often turn or are disordered, which can average their share of the effect away.", "A polar vibration, at 38 cm⁻¹, is too near zero to tell whether the crystal would distort.", "The remaining notes are on the crystal's structure and ground state.", "Its volume ends 8% smaller than in the measured structure from which it began. The calculation leaves out thermal and zero-point expansion."]}, "run_times": {"this_property": ["r²SCAN DFPT Raman tensors and χ⁽²⁾ with their ground state (56 atoms, 18 k-points, further k-points of its own for the field's response): 2.8 min on 16 vCPUs (Intel Xeon)."]}}